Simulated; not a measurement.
{"material": "amorphous SiO₂/largely crystalline HfO₂ with an oxide layer of 75% Al and 25% Y", "family": "dipole layers between amorphous silica and largely crystalline hafnia", "design": {"dopant": "Al", "codopant": "Y", "share": 25}, "added_cations_1e14_per_cm2": {"Al": 5.44, "Y": 1.81}, "method": "Learned potentials made this structure. NEP89 quenched the two films, and PET-MAD relaxed them, and then, with every mass set to 25 u, melted the middle of the stack at 5000 K, held it at 3200 K for 4.5 ps, cooled it to 1400 K in 9 ps and then to 100 K, and relaxed it. r²SCAN at 500 eV (PAW, Γ point, dipole correction) then relaxed it for up to 12 steps, towards 0.12 eV/Å. Atoms tagged 0 stayed where the potentials put them, and those tagged 2 moved as one body. The undoped stacks' and crystalline oxides' values were calculated beforehand in the DFT code, with the same PAW files. A threshold shift is the vacuum step of a blank, which is the same stack with a layer of HfO₂, less this stack's.", "check_against_measurements": "This method missed its check: for six elements, differences between mean shifts were 0.32 V off, where 0.25 was allowed and predicting no change gives 0.44. That supports a large change's direction, and not its size. The other quantities are unchecked. Measured with Al alone, in other stacks: +40 mV for each 10¹⁴/cm² (Suarez-Segovia et al., IEEE Electron Device Letters), and +0.12 V for 0.56 nm of its oxide (Zheng et al., IEEE Transactions on Electron Devices, 2022). Measured with Y alone, in other stacks: −0.14 V for 0.1 nm of its oxide, and −0.22 V for 0.7 nm (Zheng et al., IEEE Transactions on Electron Devices, 2022).", "limits": "There is no silicon channel, gate metal or fixed charge, and the layer was put at the interface by hand. The potentials have no explicit long-range electrostatics. PET-MAD's energies favour large dipoles more than r²SCAN's do, so it probably exaggerates differences between layers. The slab's free faces can set its gap. The melt's height is fixed by an assumed volume for each oxide, which the added thickness mostly repeats.", "note": "This is one small glass. Its step scatters from glass to glass by 0.6 to 1.2 V, depending on the layer, so only the mean of many is a prediction. A state's shares are as the DFT code divides it among the atoms, and another division would give other shares.", "zero_of_the_shifts": "The blank only adds HfO₂ to HfO₂, which should shift nothing, yet its vacuum step lies 0.26 ± 0.05 V from that of the stack with no layer, for an unknown cause. So the zero of these shifts is unsure by about that much, and those from the blank were mostly more negative than the measured ones. This layer's mean shift is negative from the blank and positive from the stack with no layer, so the calculation doesn't show which way it moves a threshold.", "threshold_shift_of_all_cells_V": {"mean": -0.074, "standard_error": 0.081, "cells": 128, "mean_from_the_stack_with_no_layer": 0.19}, "r2SCAN": {"vacuum_step_hafnia_less_silica_eV": -1.044, "slab_gap_eV": 4.541, "highest_filled_state_shares": {"O": 0.96, "Si": 0.0, "Hf": 0.04, "Al": 0.0, "Y": 0.0}, "lowest_empty_state_shares": {"O": 0.39, "Si": 0.0, "Hf": 0.6, "Al": 0.0, "Y": 0.0}, "threshold_shift_V": -0.596, "largest_force_left_eV_per_angstrom": 0.532, "dopants": {"Al": {"effective_coordination_number": 4.0, "oxygen_bond_angstrom": 1.765, "share_of_its_oxygens_on_Si": 0.5, "share_of_its_oxygens_on_Hf": 0.5}, "Y": {"effective_coordination_number": 4.7, "oxygen_bond_angstrom": 2.224, "share_of_its_oxygens_on_Si": 0.78, "share_of_its_oxygens_on_Hf": 0.33}}, "Si_O_Si_bridges": 42, "oxygens_on_one_Si": 12, "O_O_bonds": 0}, "HSE06_on_that_structure": {"vacuum_step_hafnia_less_silica_eV": -1.162, "slab_gap_eV": 5.628}, "structure_from_the_learned_potentials": {"cell_angstrom": [10.5, 10.5, 29.0], "elements": "O O Si O Si O Si O O O O Si O Si O O Si O O O O O O Si O O O O Si O O O Si Si Si O O Si O O Si O Si O O Si Si O O Si O Si Si O Si Si O O O O O O O O O O O Si O O Si Si O O Hf Hf O O O Hf Hf O O O O Hf Hf O Hf O Hf Hf O O O O O O O Hf Hf O O O O O O O O O Hf Hf O O O Hf Hf O O Hf O Hf O O O O Hf O Hf Hf O Hf Hf O O O O O Hf O Hf O O O Al Al O Al O Al O O Y O O O O O O O Al Y O Al", "tags": "00001100111011010101000000110000100001011011001110101111010001100100101011122122111212212221211121221111211112211212122221222111222112221212122111111111111111111111", "positions_angstrom": [[2.664, 7.051, 7.667], [5.564, 3.476, 8.139], [6.219, 0.589, 7.169], [2.446, 10.055, 9.079], [6.01, 3.546, 14.173], [7.858, 10.011, 10.328], [6.163, 3.412, 6.638], [1.375, 8.033, 5.635], [9.365, 9.434, 12.395], [6.935, 6.451, 10.46], [2.486, 3.04, 13.543], [8.824, 4.387, 7.456], [6.592, 4.762, 13.375], [4.96, 2.071, 11.441], [7.292, 1.156, 8.281], [4.911, 3.712, 15.364], [5.41, 6.345, 6.145], [3.697, 6.883, 10.131], [6.736, 7.254, 5.836], [10.454, 10.048, 10.134], [0.376, 8.959, 7.886], [8.032, 5.595, 8.136], [9.531, 3.603, 8.697], [0.558, 3.048, 8.719], [3.46, 4.846, 8.717], [6.916, 9.828, 6.434], [5.305, 2.466, 13.095], [6.163, 1.345, 10.708], [0.179, 8.973, 6.288], [4.008, 6.889, 5.451], [3.392, 2.081, 8.739], [5.607, 4.732, 5.821], [0.118, 5.332, 12.438], [7.649, 8.38, 6.626], [3.836, 6.4, 8.594], [9.908, 4.815, 6.316], [5.872, 1.86, 6.172], [9.675, 0.324, 13.301], [5.21, 6.528, 7.743], [1.454, 8.043, 10.348], [9.933, 2.64, 11.227], [7.77, 8.082, 8.237], [3.156, 7.494, 14.222], [9.112, 7.675, 10.237], [9.162, 8.438, 5.989], [3.307, 0.58, 8.117], [7.923, 6.858, 9.284], [9.594, 6.576, 12.697], [1.411, 5.762, 11.514], [0.934, 4.253, 6.21], [0.468, 4.884, 13.932], [4.21, 3.451, 9.003], [7.516, 1.033, 9.894], [3.762, 1.099, 11.854], [1.097, 9.234, 9.316], [9.204, 9.221, 10.738], [0.987, 2.714, 5.589], [4.586, 3.396, 10.597], [1.383, 4.032, 7.74], [1.86, 5.415, 5.577], [4.829, 0.07, 7.865], [0.783, 2.739, 10.287], [8.635, 2.035, 10.473], [2.594, 0.757, 6.662], [7.766, 3.491, 6.657], [10.152, 1.625, 12.477], [0.278, 0.039, 5.781], [2.464, 6.873, 6.047], [4.122, 8.705, 14.63], [0.528, 1.597, 7.97], [2.42, 7.021, 11.166], [1.073, 1.298, 6.44], [5.928, 0.174, 15.791], [4.635, 4.817, 17.6], [8.73, 5.05, 19.412], [2.385, 8.688, 23.129], [0.914, 8.691, 21.735], [5.111, 1.85, 17.893], [8.885, 8.699, 21.528], [2.387, 1.686, 23.128], [8.516, 8.701, 19.379], [10.005, 10.473, 19.968], [7.183, 5.189, 16.692], [1.239, 10.44, 23.549], [2.446, 3.02, 18.844], [2.386, 5.184, 23.126], [10.302, 3.438, 22.013], [10.017, 4.94, 17.854], [7.639, 5.19, 23.113], [3.684, 6.937, 23.498], [5.049, 6.939, 22.023], [3.822, 1.731, 19.443], [3.682, 10.438, 23.503], [7.548, 3.459, 18.922], [1.695, 10.31, 16.68], [4.387, 9.475, 17.482], [8.886, 1.689, 21.53], [3.867, 6.168, 14.816], [0.917, 5.187, 21.73], [5.046, 10.438, 22.025], [3.673, 5.112, 19.354], [9.965, 8.804, 18.058], [7.576, 0.037, 19.478], [1.925, 5.537, 18.561], [3.631, 8.692, 21.542], [1.919, 8.275, 18.573], [10.13, 6.859, 19.868], [4.776, 3.482, 19.987], [9.744, 7.019, 16.366], [6.161, 8.69, 21.729], [5.05, 3.438, 22.022], [0.933, 3.479, 17.668], [10.0, 3.399, 19.927], [6.163, 1.687, 21.736], [1.649, 7.623, 14.772], [10.304, 6.939, 22.011], [3.672, 8.829, 19.307], [8.936, 6.942, 23.481], [6.493, 10.437, 23.547], [7.638, 8.69, 23.114], [8.889, 5.191, 21.528], [7.761, 7.066, 16.543], [1.239, 3.439, 23.549], [8.934, 10.442, 23.491], [3.635, 1.686, 21.542], [4.999, 10.408, 19.833], [0.893, 10.233, 18.416], [7.757, 7.532, 14.625], [7.64, 1.688, 23.118], [10.301, 10.442, 22.015], [3.683, 3.434, 23.498], [6.188, 0.022, 17.946], [8.861, 1.703, 19.303], [6.163, 5.19, 21.728], [6.494, 3.442, 23.544], [1.241, 6.936, 23.544], [4.463, 6.964, 19.766], [8.934, 3.44, 23.484], [0.489, 6.895, 18.058], [3.635, 5.185, 21.542], [6.342, 3.48, 17.19], [0.917, 1.69, 21.733], [6.495, 6.941, 23.542], [10.475, 1.643, 18.075], [3.812, 4.943, 15.996], [1.452, 3.715, 14.694], [0.413, 10.338, 14.232], [3.54, 1.743, 13.465], [7.08, 2.784, 15.166], [4.264, 9.997, 15.719], [0.804, 2.399, 15.725], [9.704, 4.163, 11.728], [7.388, 6.526, 12.615], [7.245, 8.799, 17.584], [8.405, 0.51, 14.245], [3.245, 0.777, 14.887], [7.816, 6.782, 18.913], [2.146, 4.404, 16.192], [3.079, 7.485, 12.558], [2.499, 0.124, 19.526], [1.465, 0.789, 15.318], [10.136, 7.942, 14.387], [7.69, 1.427, 17.26], [7.401, 1.083, 15.499]]}, "structure_after_r2SCAN": {"cell_angstrom": [10.5, 10.5, 29.0], "elements": "O O Si O Si O Si O O O O Si O Si O O Si O O O O O O Si O O O O Si O O O Si Si Si O O Si O O Si O Si O O Si Si O O Si O Si Si O Si Si O O O O O O O O O O O Si O O Si Si O O Hf Hf O O O Hf Hf O O O O Hf Hf O Hf O Hf Hf O O O O O O O Hf Hf O O O O O O O O O Hf Hf O O O Hf Hf O O Hf O Hf O O O O Hf O Hf Hf O Hf Hf O O O O O Hf O Hf O O O Al Al O Al O Al O O Y O O O O O O O Al Y O Al", "tags": "00001100111011010101000000110000100001011011001110101111010001100100101011122122111212212221211121221111211112211212122221222111222112221212122111111111111111111111", "positions_angstrom": [[2.664, 7.051, 7.667], [5.564, 3.476, 8.139], [6.219, 0.589, 7.169], [2.446, 10.055, 9.079], [5.94, 3.368, 13.916], [7.863, 9.885, 10.31], [6.163, 3.412, 6.638], [1.375, 8.033, 5.635], [9.451, 9.16, 12.32], [6.834, 6.487, 10.344], [2.314, 3.067, 13.088], [8.824, 4.387, 7.456], [6.485, 4.576, 13.083], [4.981, 1.983, 11.256], [7.292, 1.156, 8.281], [4.856, 3.547, 15.091], [5.41, 6.345, 6.145], [3.595, 6.848, 10.181], [6.736, 7.254, 5.836], [10.421, 10.011, 10.098], [0.376, 8.959, 7.886], [8.032, 5.595, 8.136], [9.531, 3.603, 8.697], [0.558, 3.048, 8.719], [3.46, 4.846, 8.717], [6.916, 9.828, 6.434], [5.185, 2.292, 12.9], [6.253, 1.282, 10.663], [0.179, 8.973, 6.288], [4.008, 6.889, 5.451], [3.392, 2.081, 8.739], [5.607, 4.732, 5.821], [0.075, 5.147, 12.247], [7.649, 8.38, 6.626], [3.836, 6.4, 8.594], [9.908, 4.815, 6.316], [5.872, 1.86, 6.172], [9.733, 0.028, 13.246], [5.21, 6.528, 7.743], [1.382, 8.021, 10.319], [10.076, 2.346, 11.222], [7.77, 8.082, 8.237], [2.896, 7.339, 14.347], [9.145, 7.561, 10.135], [9.162, 8.438, 5.989], [3.307, 0.58, 8.117], [7.904, 6.839, 9.238], [9.433, 6.289, 12.398], [1.281, 5.585, 11.22], [0.934, 4.253, 6.21], [0.557, 5.056, 13.786], [4.21, 3.451, 9.003], [7.587, 0.92, 9.864], [3.689, 1.065, 11.448], [1.097, 9.236, 9.301], [9.22, 9.088, 10.674], [0.987, 2.714, 5.589], [4.678, 3.401, 10.551], [1.383, 4.032, 7.74], [1.86, 5.415, 5.577], [4.829, 0.07, 7.865], [0.856, 2.638, 10.25], [8.771, 1.841, 10.425], [2.594, 0.757, 6.662], [7.766, 3.491, 6.657], [10.34, 1.262, 12.395], [0.278, 0.039, 5.781], [2.464, 6.873, 6.047], [3.721, 8.655, 14.568], [0.528, 1.597, 7.97], [2.238, 6.922, 11.138], [1.073, 1.298, 6.44], [5.78, 0.061, 15.487], [4.708, 4.669, 17.299], [8.912, 4.97, 18.995], [2.482, 8.54, 22.723], [1.012, 8.543, 21.33], [5.115, 1.685, 17.53], [8.983, 8.551, 21.122], [2.484, 1.538, 22.722], [8.695, 8.534, 18.932], [10.141, 10.293, 19.55], [7.129, 5.017, 16.299], [1.337, 10.291, 23.144], [2.491, 2.926, 18.539], [2.483, 5.036, 22.72], [10.4, 3.289, 21.607], [10.149, 4.816, 17.413], [7.737, 5.042, 22.707], [3.781, 6.789, 23.093], [5.146, 6.79, 21.617], [3.843, 1.586, 19.065], [3.78, 10.289, 23.098], [7.698, 3.337, 18.538], [2.233, 10.482, 16.469], [4.481, 9.25, 17.21], [8.983, 1.54, 21.125], [3.842, 6.054, 14.615], [1.015, 5.039, 21.324], [5.144, 10.29, 21.62], [3.723, 4.961, 19.006], [10.106, 8.705, 17.535], [7.696, -0.127, 19.111], [2.039, 5.471, 18.149], [3.729, 8.544, 21.137], [2.002, 8.187, 18.166], [10.231, 6.761, 19.369], [4.865, 3.311, 19.592], [9.587, 6.787, 16.048], [6.258, 8.542, 21.324], [5.147, 3.289, 21.617], [0.949, 3.295, 17.367], [10.156, 3.245, 19.476], [6.261, 1.538, 21.33], [1.563, 7.275, 15.336], [10.402, 6.791, 21.606], [3.732, 8.66, 18.983], [9.034, 6.794, 23.075], [6.59, 10.288, 23.142], [7.736, 8.542, 22.709], [8.986, 5.042, 21.122], [7.656, 6.904, 16.234], [1.336, 3.29, 23.144], [9.032, 10.293, 23.085], [3.733, 1.537, 21.136], [5.074, 10.272, 19.47], [1.025, 10.078, 18.027], [7.758, 7.43, 14.32], [7.738, 1.539, 22.713], [10.398, 10.293, 21.61], [3.781, 3.286, 23.093], [6.22, -0.156, 17.634], [8.918, 1.538, 18.896], [6.261, 5.042, 21.323], [6.591, 3.294, 23.138], [1.339, 6.788, 23.138], [4.55, 6.806, 19.401], [9.031, 3.292, 23.078], [0.686, 6.793, 17.414], [3.732, 5.036, 21.137], [6.392, 3.298, 16.902], [1.014, 1.542, 21.328], [6.592, 6.792, 23.137], [10.516, 1.433, 17.643], [3.831, 4.781, 15.762], [1.416, 3.658, 14.393], [0.404, 10.031, 14.253], [3.33, 1.725, 13.02], [7.049, 2.616, 14.852], [3.995, 10.032, 15.57], [0.742, 2.295, 15.339], [9.788, 3.796, 11.851], [7.237, 6.396, 12.459], [7.328, 8.677, 17.24], [8.409, 0.337, 14.028], [3.138, 0.744, 14.394], [7.871, 6.622, 18.505], [2.194, 4.188, 15.897], [2.392, 7.337, 12.722], [2.547, -0.044, 19.246], [1.482, 0.705, 15.069], [10.172, 7.492, 14.126], [7.676, 1.274, 16.917], [7.288, 0.904, 15.181]]}, "run_times": ["melt and quench of 2 cells with the learned potential PET-MAD, 64 runs (164 atoms): 2,008 to 5,995 s each on 4 vCPUs (AMD EPYC, Intel Xeon).", "r²SCAN relaxation, 128 runs (164 atoms): 88 to 833 s each on 16 vCPUs (AMD EPYC, Intel Xeon).", "HSE06 single point, 4 runs (164 atoms): 411 to 614 s each on 16 vCPUs (AMD EPYC)."]}